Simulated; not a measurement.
{"formula": "AgOF", "space_group": "P-1", "property": "surface energy and band edges", "of": {"face": "(0 1 0)", "termination": "F, with Ag at 0.28 Å beneath it as cut"}, "method": {"name": "r²SCAN on a slab, with HSE06 for the band edges that are marked so", "program": "dft", "known_error": "Magnets with a gap are untested, and on ten faces of other crystals ionisation energies were on average 0.8 eV too low in r²SCAN and 0.4 eV off in HSE06, and up to 1.7 and 1.1 too low."}, "notes": ["The slab was started in the crystal's magnetic order, and no other was tried at the face.", "The band edges are the crystal's own, and leave out the face's states in the gap.", "The moments are sizes, for each element's outermost atoms, however deep those lie. Each is within a sphere whose radius is about 0.4 of its atom's shortest bond, so a change in that bond at the face changes the value by that alone.", "The cut breaks 15.9 Ag–F (2.39 to 2.44 Å) bonds per nm², for the two new faces together.", "The slab's atoms weren't shaken in DFT, so any distortion that orders the orbitals at the face may have been missed. In our tests with a U on six faces whose ions have a choice of orbitals, shaking lowered two surface energies, by 12 and 23%.", "The slab is bare and stoichiometric. A learned potential (PET-OMat) chose its cut and starting positions, from which r²SCAN relaxed it, with its middle held. A reconstruction may have been missed.", "The remaining notes are on the crystal's structure and ground state.", "Where the moments lie on non-metals, the gap in r²SCAN can be far narrower than a hybrid functional's.", "r²SCAN can choose the wrong magnetic order, or give one to a crystal that really has none."], "caution": "The crystal's structure or ground state is in some doubt; see the notes after the results.", "values": {"surface_energy_J_per_m2": 0.42, "ionisation_energy_eV": 5.91, "electron_affinity_eV": 5.16, "ionisation_energy_hse06_eV": 6.52, "electron_affinity_hse06_eV": 4.74, "gap_at_face_eV": 0.35, "empty_surface_states_below_conduction_bottom_eV": 0.39, "tensile_surface_stress_averaged_over_directions_N_per_m": 0.1, "outer_atoms_move_out_from_slab_middle_A": {"F": -0.19}, "moment_within_spheres_of_topmost_atoms_μB": {"O": 0.47}, "their_moment_within_spheres_in_the_crystal_μB": {"O": 0.51}}, "structure": {"cell": {"a": 3.231, "b": 3.597, "c": 7.81, "alpha": 96.24, "beta": 95.24, "gamma": 88.15}, "sites": [["Ag", "2i", 0.1942, 0.21, 0.3349], ["O", "2i", -0.0603, 0.1385, 0.0457], ["F", "2i", 0.3087, 0.2876, 0.6453]], "relaxed_in": "r²SCAN", "starting_structure": "a calculated one from the Alexandria database", "slab": {"atoms": 36, "thickness_A": 21.4, "surface_cell": {"a": 3.23, "b": 8.18, "gamma": 72.1}}}, "ground_state": {"method": "r²SCAN", "program": "dft", "energy_above_hull_meV_per_atom": 48, "magnetic_order": "antiferromagnetic"}, "notes_on_the_results": {"notes": ["The remaining notes are on the crystal's structure and ground state.", "The crystal's relaxation moved far from the starting structure."]}, "run_times": {"this_property": ["The learned potential PET-OMat, first guess at the structure, which DFT may not use (12 atoms): 9 s on 4 vCPUs (Intel Xeon).", "The learned potential PET-OMat, screening and relaxations of candidate slabs, 3 runs (at most 96 atoms): from 61 s (1 face) to 6.8 min (15 faces) on 16 vCPUs, summing to 9.1 min.", "r²SCAN relaxation in a fixed cell (24 atoms, 28 k-points, spin-polarised, cell with vacuum, 10 steps): 1.8 min on 16 vCPUs (AMD EPYC).", "r²SCAN single point, 3 runs (spin-polarised): from 28 s (12 atoms, 168 k-points) to 2.9 min (24 atoms, 36 k-points, cell with vacuum) on 4 vCPUs, summing to 3.9 min.", "r²SCAN relaxation in a fixed cell, 5 runs (spin-polarised, cell with vacuum): from 69 s (24 atoms, 21 k-points, 12 steps) to 3.0 min (96 atoms, 9 k-points, 5 steps) on 16 vCPUs (AMD EPYC), summing to 9.6 min.", "r²SCAN single point, 9 runs (spin-polarised): from 9 s (12 atoms, 180 k-points) to 2.0 min (96 atoms, 12 k-points, cell with vacuum) on 16 vCPUs (AMD EPYC), summing to 7.4 min.", "r²SCAN single point with band energies, 4 runs (spin-polarised): from 10 s (12 atoms, 108 k-points, bands at 1 k-point) to 3.8 min (96 atoms, 12 k-points, bands at 17 k-points, cell with vacuum) on 16 vCPUs (AMD EPYC), summing to 8.0 min.", "r²SCAN single point with band energies (12 atoms, 48 k-points, bands at 1 k-point, spin-polarised): 13 s on 4 vCPUs (AMD EPYC).", "HSE06 single point with band energies (12 atoms, 48 k-points, bands at 2 k-points, spin-polarised): 26 s on 16 vCPUs (AMD EPYC).", "HSE06 single point, 3 runs (spin-polarised, cell with vacuum): from 67 s (24 atoms, 10 k-points) to 3.2 min (60 atoms, 4 k-points) on 16 vCPUs (AMD EPYC), summing to 6.0 min.", "Together these used 12 vCPU-hours.", "These runs were for 3 cuts of its faces together."]}}